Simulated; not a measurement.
{"formula": "BaSrHgAs2", "space_group": "Cmc2_1", "property": "spin–orbit splittings at the band edges", "method": {"name": "r²SCAN with spin–orbit coupling", "program": "dft", "known_error": "In our tests on 11 semiconductors with no atom heavier than tellurium, r²SCAN's split-off energies were typically 5% under the measured ones (in Carrier and Wei, arXiv:cond-mat/0403409), while its gaps are usually too narrow, and its spin splittings have had only one test against measurement (Sakano et al., arXiv:1205.3005)."}, "notes": ["The bands, and so the gap, were made self-consistent with spin–orbit coupling, with no atom moved."], "caution": "The crystal's structure or ground state is in some doubt; see the notes after the results.", "values": {"r²SCAN_gap_without_the_coupling_eV": 0.46, "r²SCAN_gap_with_the_coupling_eV": 0.43, "valence_top_at": "Γ", "conduction_bottom_at": "Γ", "valence_split_off_energy_eV": 0.25, "valence_spin_splitting_meV": 6, "valence_spin_splitting_coefficient_α_eV_Å": 0.35, "conduction_spin_splitting_meV": 0, "conduction_spin_splitting_coefficient_α_eV_Å": 0.26}, "structure": {"cell": {"a": 4.526, "b": 17.582, "c": 7.513}, "sites": [["Ba", "4a", 0, 0.2019, 0], ["Sr", "4a", 0, 0.0282, 0.3305], ["Hg", "4a", 0, 0.4045, 0.1702], ["As", "4a", 0, 0.1694, 0.568], ["As", "4a", 0, 0.4391, 0.5412]], "relaxed_in": "r²SCAN+rVV10", "starting_structure": "a guess, made by putting other elements into another crystal's structure, and relaxing or resizing it with learned potentials"}, "ground_state": {"method": "r²SCAN+rVV10", "program": "dft", "energy_above_hull_meV_per_atom": 0, "magnetic_order": "none"}, "notes_on_the_results": {"notes": ["Without the coupling, the valence edge at Γ has three levels within 289 meV. With it, the second pair of levels there lies 169 meV lower than the first, and the third 401 meV lower. That fits one threefold level which the crystal field has split, with a split-off energy of 246 meV, though the levels' orbitals weren't examined.", "Without the coupling, the conduction edge isn't a threefold level that lies clear of the other bands, so it gets no split-off energy.", "Spins at the valence edge: the band's two branches lie 6.1 meV apart. The edge lies 0.015 Å⁻¹ from Γ, where time reversal makes them meet, and under 1 meV higher than the band there. Near Γ they part by 2αk, with a linear coefficient α of 0.35 eV Å along [1 0 0], 0.21 along [0 1 0], and next to nothing at right angles to both. The edge's offset is partly in a direction with less splitting, and parts the levels only as 0.009 Å⁻¹ would at the largest α. The spins circle round the point at right angles to k, in Rashba's pattern. Their component along any one axis makes up at most 79% of their squared length, with each direction of k weighted by its splitting squared. But the spin–orbit field that splits the branches keeps less to one axis than the spins do, since they follow it more fully along some axes than along others. The field's share, which is the largest α² over the sum of α² along α's three principal axes, is 74%, and counts as the overall share. Rashba's pattern makes up 91% of the spins' squared length, with the same weights.", "Spins at the conduction edge: the band's two branches lie within 1 meV of each other. Near Γ they part by 2αk, with a linear coefficient α of 0.26 eV Å along [1 0 0], 0.07 along [0 1 0], and next to nothing at right angles to both. The spins keep mostly to one axis, along [0 1 0]. Their component along it makes up 94% of their squared length, with each direction of k weighted by its splitting squared. Rashba's pattern makes up 74% of the spins' squared length, with the same weights.", "The remaining notes are on the crystal's structure and ground state.", "In r²SCAN+rVV10, a gap as narrow as this crystal's is often half the real one, or less."]}, "run_times": {"this_property": ["r²SCAN single point, 2 runs (10 atoms): 16 s (36 k-points) and 39 s (160 k-points) on 4 vCPUs (Intel Xeon).", "r²SCAN single point with band energies (10 atoms, 80 k-points, bands at 102 k-points): 15 s on 16 vCPUs (AMD EPYC).", "r²SCAN single point with band energies (10 atoms, 80 k-points, bands at 9 k-points): 27 s on 4 vCPUs (Intel Xeon).", "r²SCAN+SOC single point with band energies (10 atoms, 48 k-points, with a search for the band edges over many further k-points): 56 s on 16 vCPUs (AMD EPYC).", "Together these used 24 vCPU-minutes."]}}